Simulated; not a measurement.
{"formula": "C20H32O6", "space_group": "C2", "property": "band gap under pressure", "method": {"name": "r²SCAN+rVV10, from cells of slightly less and more volume with the shape and atoms relaxed, at 0 K", "program": "dft", "known_error": "In our tests of r²SCAN on nine mostly stiff crystals without moments, the gap's dE/d ln V was on average 1.0 eV from the measured one and its dE/dP 7 meV per GPa, though a soft crystal's error per GPa can be many times that."}, "notes": ["The remaining notes are on the crystal's structure and ground state.", "In a crystal of molecules, the gap in r²SCAN+rVV10 was typically 35 to 45% narrower than by G₀W₀ in our tests."], "caution": "Some of these results are doubtful; see the notes after them.", "values": {"gap_slope_with_pressure_meV_per_GPa": null, "gap_slope_with_log_volume_eV": null, "least_direct_gap_slope_with_log_volume_eV": null, "hydrostatic_bulk_modulus_GPa": null}, "structure": {"cell": {"a": 17.351, "b": 5.446, "c": 12.725, "beta": 126.31}, "sites": [["C", "4c", 0.0073, -0.0248, 0.2342], ["C", "4c", 0.0395, 0.8296, 0.1637], ["C", "4c", 0.0578, 0.1888, 0.8514], ["C", "4c", 0.0877, 0.3461, 0.7828], ["C", "4c", 0.0908, 0.0677, 0.3655], ["C", "4c", 0.1008, 1, 0.474], ["C", "4c", 0.1433, 0.2792, 0.6547], ["C", "4c", 0.1593, 0.2407, 0.3679], ["C", "4c", 0.1797, 0.0864, 0.6088], ["C", "4c", 0.1926, 0.2622, 0.0693], ["H", "4c", 0.0224, 0.7528, 0.9266], ["H", "4c", 0.0357, 0.8561, 0.75], ["H", "4c", 0.0186, 0.3104, 0.8742], ["H", "4c", 0.0256, 0.4353, 0.6971], ["H", "4c", 0.0496, 0.8739, 0.4673], ["H", "4c", 0.0776, 0.9449, 0.138], ["H", "4c", 0.0869, 0.68, 0.2251], ["H", "4c", 0.1387, 0.4881, 0.8469], ["H", "4c", 0.1573, 0.4219, 0.4034], ["H", "4c", 0.1467, 0.3857, 0.0785], ["H", "4c", 0.1425, 0.2645, 0.2713], ["H", "4c", 0.2075, 0.9316, 0.6759], ["H", "4c", 0.2333, 0.1765, 0.4317], ["H", "4c", 0.2371, 0.3734, 0.0528], ["H", "4c", 0.2374, 0.1708, 0.6103], ["H", "4c", 0.2393, 0.1613, 0.1603], ["O", "4c", 0.1314, 0.1862, 0.7418], ["O", "4c", 0.137, 0.086, 0.9696], ["O", "4c", 0.126, 0.4904, 0.6178]], "relaxed_in": "r²SCAN+rVV10", "starting_structure": "a measured one from the Crystallography Open Database"}, "ground_state": {"method": "r²SCAN+rVV10", "program": "dft", "energy_above_hull_meV_per_atom": 169, "band_gap_eV": 4.51, "magnetic_order": "none"}, "notes_on_the_results": {"notes": ["Under pressure the structure rearranges, with atoms moving by up to 0.12 Å, so the numbers that follow may be far off, and don't count as results. With 2% less and more volume (steps of 0.02 in ln V), and the shape and atoms relaxed, the pressure changes by +0.17 and −0.15 GPa, which is a bulk modulus of 8.0 GPa. Each 1% of volume changes a by 0.72%, b by 0.08% and c by 0.32%, and the angles too. The r²SCAN+rVV10 gap changes by −14 meV when squeezed and by +18 meV when stretched, so dE/d ln V is 0.80 eV and dE/dP is −99.7 meV per GPa. The least direct gap changes by −16 meV when squeezed and by +22 meV when stretched, so its dE/d ln V is 0.94 eV and its dE/dP is −118.0 meV per GPa.", "Its elastic constants didn't settle whether the structure is mechanically stable, and these results are for it with its symmetry kept.", "The remaining notes are on the crystal's structure and ground state.", "Its volume ends 8% smaller than in the measured structure from which it began. The calculation leaves out thermal and zero-point expansion."]}, "run_times": {"this_property": ["r²SCAN+rVV10 relaxation in a fixed cell, 9 runs (58 atoms, 108 k-points): from 19 s (1 step) to 2.0 min (13 steps) on 16 vCPUs (AMD EPYC), summing to 10 min.", "r²SCAN+rVV10 single point with band energies, 3 runs (58 atoms, 24 k-points, bands at 30 k-points): 10 to 17 s each on 16 vCPUs (AMD EPYC), summing to 37 s.", "Together these used 2.9 vCPU-hours."]}}